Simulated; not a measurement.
{"formula": "Fe5Pt3", "space_group": "Cmmm", "property": "magnetic ground state among collinear orders", "method": {"name": "r²SCAN", "program": "dft", "known_error": "On metals of V to Ni other than oxides and halides in our tests, it told rightly whether a magnet has a net moment or is an antiferromagnet in 82 of 96, made strong magnets' net moments 14% too large on average, and gave moments to 13 of 22 that have no magnetic order. Its competing phases and elements may have used one too. Put on one zero, their energies agreed within 0.13 meV per atom in nine of ten, but about one magnetic run in fifty ended in another state."}, "notes": ["The moments are spins alone, and a site's is that within a sphere whose radius is about 0.4 of its atom's shortest bond.", "A label such as Fe1 counts that element's sites, in the structure's order.", "The values with spin–orbit coupling rest on a further run, with no atom moved and the spins started along c. All the others leave it out.", "Moments that are too large can reverse the polarisation's sign, as they do in iron.", "r²SCAN puts the magnetic metals Cr, Fe and Co too low in energy beside many of their compounds, so one that has been made can seem unstable, most of all where that element is among its competing phases.", "In our tests r²SCAN made most magnetic metals' net moments too large, a few by over half. A weak moment can be several times too large, and even a large one may not be real."], "caution": "Some of these results are doubtful; see the notes after them.", "structure": {"cell": {"a": 7.597, "b": 7.423, "c": 3.85}, "sites": [["Fe", "2a", 0, 0, 0], ["Fe", "4e", 0.25, 0.25, 0], ["Fe", "4h", 0.2601, 0, 0.5], ["Pt", "2b", 0.5, 0, 0], ["Pt", "4j", 0, 0.2362, 0.5]], "relaxed_in": "r²SCAN", "starting_structure": "a calculated one from the Alexandria database"}, "values": {"magnetic_order": "ferromagnetic", "kind_of_order_is_decided_in_this_method": true, "net_moment_μB_per_formula_unit": 16.48, "magnetisation_T": 1.77, "site_moments_μB": {"Fe1": 3.15, "Fe2": 3.15, "Fe3": 3.22, "Pt1": 0.4, "Pt2": 0.41}, "spin_polarisation_at_fermi_level_percent": -54, "with_spin_orbit": {"sizes_of_spin_moments_μB": {"Fe": 3.16, "Pt": 0.4}, "net_spin_moment_μB_per_formula_unit": 16.36}, "without_it_on_the_same_k_points": {"sizes_of_spin_moments_μB": {"Fe": 3.17, "Pt": 0.4}, "net_spin_moment_μB_per_formula_unit": 16.41}, "list_of_orders": [{"order": "parallel spins", "energy_meV_per_magnetic_atom": 0}, {"order": "spins opposed in half of the Fe1–Fe2 pairs at 2.65 Å, none of the Fe2–Fe3 pairs at 2.67 Å and all of the Fe3–Fe3 pairs at 3.65 Å", "energy_meV_per_magnetic_atom": 107}, {"order": "spins opposed in all of the Fe1–Fe2 pairs at 2.65 Å, none of the Fe2–Fe3 pairs at 2.67 Å and none of the Fe3–Fe3 pairs at 3.65 Å", "energy_meV_per_magnetic_atom": 130}]}, "ground_state": {"method": "r²SCAN", "program": "dft", "energy_above_hull_meV_per_atom": 32}, "notes_on_the_results": {"notes": ["By their coarse meshes of k-points, the list's energies can be several meV off.", "The polarisation is averaged over about 0.1 eV, and is negative since it favours the minority spin.", "This is the lowest state found from 19 collinear starts. The list's distances and energies, per Fe, are from rougher runs with fewer k-points, on the structure relaxed from parallel spins. With the two compared states relaxed and with the full k-points, the best other state lies 91 meV per Fe higher. The list leaves out further states, from +137 up."]}}